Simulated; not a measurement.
{"formula": "RbLaPuBr6", "space_group": "P-31c", "property": "band gap", "method": {"name": "HSE06, without phonons or spin–orbit coupling", "program": "dft", "known_error": "We have no test on such magnets, and in our tests on four magnetic dioxides of actinides HSE06 missed the measured gap by 0.3 eV on average."}, "notes": ["The least direct gap is taken within one spin.", "Spin–orbit coupling, which is left out, splits the 5f bands of plutonium, and may change this gap markedly.", "HSE06 with spin–orbit coupling isn't set up here for magnets.", "The remaining notes are on the crystal's structure and ground state.", "A partly filled 5f shell has several states in r²SCAN, and a calculation can end in one that is up to 0.1 eV per atom above the lowest, with another gap and another ranking of the magnetic orders.", "r²SCAN puts the filled 5f levels of plutonium too high and the empty ones too low, so the real gap may be much wider than r²SCAN's, as it was by 1.5 to 2 eV in our tests of three dioxides.", "The ground state's two gaps alone don't show whether spin–orbit coupling has inverted the bands.", "r²SCAN+rVV10 can choose the wrong magnetic order, or give one to a crystal that really has none."], "caution": "The crystal's structure or ground state is in some doubt; see the notes after the results.", "structure": {"cell": {"a": 7.729, "c": 13.88}, "sites": [["Rb", "2b", 0, 0, 0], ["La", "2c", "1/3", "2/3", 0.25], ["Pu", "2d", "2/3", "1/3", 0.25], ["Br", "12i", 0.0024, 0.3725, 0.1284]], "relaxed_in": "r²SCAN+rVV10", "starting_structure": "a calculated one from the Alexandria database"}, "values": {"band_gap_eV": 1.59, "gap_type": "indirect, but nearly direct", "valence_top_at": "Γ", "conduction_bottom_at": "M", "least_direct_gap_eV": 1.6, "least_direct_gap_at": "M", "band_gap_with_spin_orbit_eV": null}, "ground_state": {"method": "r²SCAN+rVV10", "program": "dft", "energy_above_hull_meV_per_atom": 74, "band_gap_eV": 0.52, "band_gap_with_spin_orbit_eV": 0.3, "magnetic_order": "ferromagnetic", "kind_of_order_is_decided_in_this_method": false}, "notes_on_the_results": {"notes": ["Both edges belong to the majority spin.", "The remaining notes are on the crystal's structure and ground state.", "The ground state's moments on plutonium are the spins alone, without the orbital moments that spin–orbit coupling brings. The real moments on plutonium, and their order, may be quite different, or they may vanish.", "The magnetic order is undecided, since the lowest states are too close to rank with confidence. The spins lie 7.7 Å or more apart and hardly couple, so they would be paramagnetic at all but the lowest temperatures."]}, "run_times": {"this_property": ["HSE06 single point with band energies (18 atoms, 12 k-points, bands at 2 k-points, spin-polarised): 6.2 min on 16 vCPUs (Intel Xeon).", "HSE06 single point with band energies (18 atoms, 12 k-points, bands at 2 k-points, spin-polarised): 2.7 min on 32 vCPUs (Intel Xeon).", "PBEsol+U single point, 2 runs (18 atoms, 2×2×2 k-mesh, spin-polarised): 26 to 27 s each on 4 vCPUs (Intel Xeon).", "PBEsol+U search for the lowest filling of the orbitals (18 atoms, 2×2×2 k-mesh, spin-polarised, light settings): 56 s on 4 vCPUs (Intel Xeon).", "Together these used 3.2 vCPU-hours."]}}